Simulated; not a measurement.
{"formula": "C13H9N3O6S2", "space_group": "P-1", "property": "band gap", "method": {"name": "HSE06, without phonons or spin–orbit coupling, but for the values that name the coupling", "program": "dft", "known_error": ""}, "notes": ["HSE06's band edges were sought on its k-mesh, at points where the ground state's bands lie at or near their edges, and where its own levels pointed to a narrower gap. So a place that symmetry doesn't fix is usually taken from those bands, and is only rough.", "Coordinates of k are in the reciprocal axes of the conventional cell."], "values": {"band_gap_eV": 2.38, "gap_type": "indirect", "valence_top_at": "zone-boundary point k = (0, 0.5, 0.5)", "conduction_bottom_at": "near k = (0.45, 0.55, −0.35)", "least_direct_gap_eV": 2.41, "least_direct_gap_at": "near k = (0.37, 0.6, −0.38)", "band_gap_with_spin_orbit_eV": 2.38}, "structure": {"cell": {"a": 6.636, "b": 8.847, "c": 12.602, "alpha": 83.09, "beta": 88.13, "gamma": 71.25}, "sites": [["C", "2i", 0.0971, 0.0576, 0.2344], ["C", "2i", 0.0937, 0.0552, 0.3431], ["C", "2i", 0.1221, 0.5352, 0.7571], ["C", "2i", 0.169, 0.8994, 0.2051], ["C", "2i", 0.2232, 0.3596, 0.7505], ["C", "2i", 0.2178, 0.7791, 0.2918], ["C", "2i", 0.27, 0.2419, 0.8398], ["C", "2i", 0.2629, 0.2962, 0.652], ["C", "2i", 0.2927, 0.6208, 0.2627], ["C", "2i", 0.2983, 0.6232, 0.1538], ["C", "2i", 0.329, 0.1341, 0.6403], ["C", "2i", 0.3384, 0.0782, 0.8324], ["C", "2i", 0.3651, 0.0266, 0.7322], ["H", "2i", 0.0159, 0.5543, 0.8253], ["H", "2i", 0.0323, 0.592, 0.6845], ["H", "2i", 0.0528, 0.1657, 0.1788], ["H", "2i", 0.0475, 0.1563, 0.3891], ["H", "2i", 0.2429, 0.5922, 0.7673], ["H", "2i", 0.3404, 0.5115, 0.3177], ["H", "2i", 0.3475, 0.5215, 0.1086], ["H", "2i", 0.3527, 0.0943, 0.5617], ["H", "2i", 0.3714, -0.0072, 0.9035], ["O", "2i", 0.1736, 0.3637, 0.4737], ["O", "2i", 0.2526, 0.1824, 0.0226], ["O", "2i", 0.2446, 0.4232, 0.9618], ["O", "2i", 0.2943, 0.5232, 0.5516], ["O", "2i", 0.4511, 0.7629, 0.8065], ["O", "2i", 0.4609, 0.8118, 0.6339], ["N", "2i", 0.2527, 0.2865, 0.9491], ["N", "2i", 0.2403, 0.4035, 0.5519], ["N", "2i", 0.4315, 0.8545, 0.7236], ["S", "2i", 0.1755, 0.8631, 0.4103], ["S", "2i", 0.2152, 0.8151, 0.0866]], "relaxed_in": "r²SCAN+rVV10", "starting_structure": "a measured one from the Crystallography Open Database"}, "ground_state": {"method": "r²SCAN+rVV10", "program": "dft", "energy_above_hull_meV_per_atom": 529, "band_gap_eV": 1.63, "magnetic_order": "none"}, "notes_on_the_results": {"notes": ["Spin–orbit coupling doesn't change the gap in r²SCAN on this structure, and so is taken not to change HSE06's."]}, "run_times": {"this_property": ["HSE06 single point with band energies (66 atoms, 18 k-points, bands at 8 k-points): 1.9 min on 32 vCPUs (Intel Xeon).", "r²SCAN single point, 2 runs (66 atoms): 11 s (18 k-points) and 23 s (72 k-points) on 16 vCPUs (AMD EPYC).", "r²SCAN single point with band energies, 3 runs (66 atoms, 18 k-points): from 19 s (bands at 30 k-points) to 30 s (bands at 89 k-points) on 16 vCPUs (AMD EPYC), summing to 71 s.", "r²SCAN+SOC single point with band energies (66 atoms, 18 k-points, with a search for the band edges over many further k-points): 31 s on 16 vCPUs (AMD EPYC).", "Together these used 95 vCPU-minutes.", "Of these, the runs added for a study of the band edges with spin–orbit coupling (methods run: r²SCAN, r²SCAN+SOC) used 36 vCPU-minutes.", "A calculation may also rest on runs that weren't added for it."]}}